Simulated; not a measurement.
{"material": "Pm-3m LaCd(100) on Fm-3m TiC(100)", "family": "joints between two conductors", "design": {"substrate": "TiC", "film": "LaCd", "fit": 1}, "method": "One abrupt interface between two stoichiometric slabs in vacuum, at 0 K, with the film strained to the substrate. Indices are on the axes of each space group's standard setting. Each crystal was relaxed beforehand in r²SCAN+rVV10 in VASP. The learned potential PET-MAD ranked its faces and endings, and with D3 chose the arrangement, and but for magnetic metals and some other magnets set the film's thinning and inner displacements and each slab's far face, which DFT holds as they are. r²SCAN+rVV10 in our DFT code (PAW, 480 eV, dipole correction) relaxed up to 6 Å on each side of the interface, and the same atoms of each slab alone, for up to three pairs of endings. The values are those of the pair with the highest work of separation less the cost of its two cuts, which is the potential's less what the bare slabs gain in DFT.", "check_against_measurements": {"summary": "The works were compared with published values for 30 pairs. The 6 pairs of solid elements, whose values rest on estimated surface energies, were 0.27 J/m² off (root mean square), but the 24 of a metal on a carbide, nitride or boride, mostly measured as liquid drops and then raised by 28% (the median by which the solid metals' calculated surface energies exceed their liquids' measured surface tensions), were 1.3 J/m² too high on average, and their differences hardly beat predicting none (1.15 against 1.26 J/m²). The work functions of 41 faces, nearly all of elements, were 0.31 eV off, and 0.11 eV too low on average. Works between other compounds, and the distance, are unchecked. About a fifth of the library was added after this comparison: most of its magnets, ordered alloys and semimetals, every crystal of over 24 atoms, and those with Pr, Nd or a noble gas.", "properties": {"work of separation": {"bar": "missed, with an error in a change of 1.18 J/m², against a bar of 0.45 and 1.44 for predicting no change", "least_change_taken_as_resolved": "1.45 J/m²"}, "contact potential": {"bar": "missed, with an error in a change of 0.41 eV, against a bar of 0.30 and 0.82 for predicting no change", "least_change_taken_as_resolved": "0.45 eV"}}}, "warnings": ["Nothing tests how far the two crystals would react in time, or whether this interface could be grown. Other faces, endings or oxygen contents can give very different values."], "substrate": {"formula": "TiC", "space_group": "Fm-3m", "lattice_lengths_A": [4.326, 4.326, 4.326], "face": "(100)", "cells_in_the_ending": 1, "outer_planes_before_relaxing": "TiC, TiC at 2.2 Å", "on_the_relaxed_bare_face": "each element's outermost atom lies at a depth of 0.0 Å for C and 0.1 Å for Ti", "bare_work_function_eV": 4.63}, "film": {"formula": "LaCd", "space_group": "Pm-3m", "lattice_lengths_A": [3.905, 3.905, 3.905], "face": "(100)", "cells_in_the_ending": 1, "outer_planes_before_relaxing": "La, Cd at 2.0 Å", "on_the_relaxed_bare_face": "each element's outermost atom lies at a depth of 0.0 Å for La and 1.8 Å for Cd", "note": "The lattice lengths are the unstrained crystal's, and the bare levels the strained film's.", "bare_work_function_eV": 2.9}, "fit": "5 cells of LaCd(100) on 8 of TiC(100), with [02-1] along [001], in 74.9 Å² and 126 atoms; the film is strained by −0.9% and −0.9% in the plane and +1.6% along its normal", "values": {"work_of_separation_J_per_m2": 2.18, "shortest_distance_across_A": 2.54, "contact_potential_eV": -1.73}, "standard_errors": {}, "definitions": {"work_of_separation_J_per_m2": "The energy to part the interface into two relaxed slabs, with the film still strained.", "shortest_distance_across_A": "The shortest distance between an atom of the substrate and one of the film.", "contact_potential_eV": "The film's work function less the substrate's, on the bare faces that join."}, "search": ["the learned potential PET-MAD, with D3's dispersion, relaxed 32 placings of 2 pairs of endings, and has a work of separation of 2.50 J/m² for this one", "TiC ends, before relaxing and in one cell of its face, in TiC, TiC at 2.2 Å", "LaCd ends, before relaxing and in one cell of its face, in La, Cd at 2.0 Å"], "other_endings": ["in the same DFT with LaCd ending in Cd, La at 2.0 Å, which ranks 0.39 J/m² behind: contact potential −0.67 eV and work of separation 1.81 J/m², with a bare work function of 3.95 eV for LaCd and Cd–C nearest across (its joined cell's furthest atom, of Cd, moved 2.18 Å; less sure, for a rearranged joined cell and a slab that may have changed form)"], "bonding": "shortest distance across 2.54 Å (La–C, the film's atom first); contacts within 1.17 times their covalent radii and 0.7 Å of both atoms' shortest: La–C 10.7 per nm² at 2.54–3.10 Å, La–Ti 6.7 per nm² at 2.63–3.20 Å", "structure": {"cell_A": [[6.118, 6.118, 0.0], [-6.118, 6.118, 0.0], [0.0, 0.0, 38.4]], "symbols": "Ti C Ti C Ti C Ti C Ti C Ti C Ti C Ti C Ti C Ti C Ti C Ti C Ti C Ti C Ti C Ti C Ti C Ti C Ti C Ti C Ti C Ti C Ti C Ti C Ti C Ti C Ti C Ti C Ti C Ti C Ti C Ti C Ti C Ti C Ti C Ti C Ti C Ti C Ti C Ti C Ti C Ti C Ti C Ti C Ti C Ti C Ti C Ti C Cd La Cd La Cd La Cd La Cd La Cd La Cd La Cd La Cd La Cd La Cd La Cd La Cd La Cd La Cd La", "substrate_atoms": 96, "positions_from_the_learned_potential_A": [[-1.53, 4.59, 7.75], [3.06, 9.18, 7.65], [-3.06, 3.06, 9.84], [-1.53, 4.59, 9.82], [-1.53, 4.59, 11.98], [3.06, 9.18, 11.97], [3.05, 9.17, 14.13], [-1.53, 4.59, 14.14], [-1.55, 4.59, 16.23], [3.06, 9.16, 16.32], [3.1, 9.13, 18.35], [-1.55, 4.56, 18.58], [-1.53, 7.65, 7.75], [-3.06, 6.12, 7.65], [-3.06, 6.12, 9.84], [-1.53, 7.65, 9.82], [-1.53, 7.65, 11.98], [-3.06, 6.12, 11.97], [-3.06, 6.12, 14.13], [-1.53, 7.65, 14.15], [-1.53, 7.66, 16.29], [-3.06, 6.12, 16.31], [-3.06, 6.12, 18.31], [-1.55, 7.65, 18.58], [1.53, 1.53, 7.75], [6.12, 6.12, 7.65], [-0.0, 0.0, 9.84], [1.53, 1.53, 9.82], [1.53, 1.53, 11.98], [-0.0, 12.23, 11.97], [0.0, 12.23, 14.13], [-4.58, 7.64, 14.14], [-4.57, 7.65, 16.24], [-6.1, 6.12, 16.32], [-6.07, 6.16, 18.35], [1.55, 1.56, 18.59], [1.53, 4.59, 7.75], [-0.0, 3.06, 7.65], [-0.0, 3.06, 9.84], [1.53, 4.59, 9.82], [1.53, 4.59, 11.98], [-0.0, 3.06, 11.97], [-0.0, 3.06, 14.1], [1.53, 4.59, 14.14], [1.53, 4.61, 16.24], [0.0, 3.06, 16.22], [0.0, 3.06, 18.17], [1.5, 4.61, 18.59], [1.53, 7.65, 7.75], [-0.0, 6.12, 7.65], [-0.0, 6.12, 9.84], [1.53, 7.65, 9.82], [1.53, 7.65, 11.98], [-0.0, 6.12, 11.97], [-0.0, 6.13, 14.13], [1.52, 7.65, 14.15], [1.52, 7.65, 16.29], [-0.01, 6.11, 16.32], [-0.05, 6.08, 18.35], [1.52, 7.63, 18.58], [1.53, 10.71, 7.75], [-0.0, 9.18, 7.65], [-0.0, 9.18, 9.84], [1.53, 10.71, 9.82], [-4.59, 4.59, 11.98], [-0.0, 9.18, 11.97], [0.0, 9.18, 14.14], [1.53, 10.7, 14.15], [1.53, 10.69, 16.29], [-0.0, 9.17, 16.36], [0.0, 9.18, 18.42], [-4.57, 4.58, 18.58], [4.59, 4.59, 7.75], [3.06, 3.06, 7.65], [3.06, 3.06, 9.84], [4.59, 4.59, 9.82], [4.59, 4.59, 11.98], [-3.06, 9.18, 11.97], [-3.05, 9.18, 14.13], [-1.53, 10.7, 14.15], [-1.52, 10.7, 16.29], [3.06, 3.07, 16.32], [3.02, 3.11, 18.35], [4.59, 4.61, 18.57], [4.59, 7.65, 7.75], [3.06, 6.12, 7.65], [3.06, 6.12, 9.84], [4.59, 7.65, 9.82], [-1.53, 1.53, 11.98], [3.06, 6.12, 11.97], [3.06, 6.12, 14.13], [4.59, 7.64, 14.14], [4.59, 7.63, 16.23], [3.06, 6.12, 16.31], [3.06, 6.12, 18.31], [-1.5, 1.51, 18.59], [-1.23, 5.49, 30.75], [-2.46, 7.93, 28.9], [-1.23, 5.5, 26.91], [-2.44, 7.89, 24.91], [-1.08, 5.35, 22.95], [-2.29, 7.75, 21.03], [2.44, 4.26, 30.75], [1.21, 6.71, 28.9], [2.44, 4.27, 26.91], [1.27, 6.74, 24.91], [2.29, 4.13, 22.95], [1.42, 6.89, 21.03], [3.66, 7.93, 30.75], [-3.68, 4.26, 28.9], [3.66, 7.94, 26.91], [-3.7, 4.33, 24.91], [3.82, 8.09, 22.95], [-3.85, 4.47, 21.04], [-4.9, 6.71, 30.75], [-0.01, 3.04, 28.9], [-4.9, 6.72, 26.91], [-0.01, 3.05, 25.04], [-5.05, 6.87, 22.95], [-0.01, 3.05, 20.77], [-0.01, 9.16, 30.75], [4.88, 5.49, 28.9], [-0.01, 9.17, 26.91], [4.83, 5.48, 24.92], [-0.01, 9.16, 22.97], [4.69, 5.33, 21.03]], "relaxed_positions_A": [[-1.53, 4.59, 7.75], [3.06, 9.18, 7.65], [-3.06, 3.06, 9.84], [-1.53, 4.59, 9.82], [-1.53, 4.59, 11.98], [3.06, 9.18, 11.97], [3.05, 9.18, 14.12], [-1.54, 4.59, 14.14], [-1.54, 4.59, 16.23], [3.06, 9.16, 16.32], [3.09, 9.14, 18.36], [-1.55, 4.55, 18.59], [-1.53, 7.65, 7.75], [-3.06, 6.12, 7.65], [-3.06, 6.12, 9.84], [-1.53, 7.65, 9.82], [-1.53, 7.65, 11.98], [-3.06, 6.12, 11.97], [-3.06, 6.12, 14.12], [-1.53, 7.65, 14.16], [-1.53, 7.66, 16.27], [-3.06, 6.12, 16.31], [-3.06, 6.12, 18.33], [-1.54, 7.64, 18.61], [1.53, 1.53, 7.75], [6.12, 6.12, 7.65], [-0.0, 0.0, 9.84], [1.53, 1.53, 9.82], [1.53, 1.53, 11.98], [-0.0, 12.23, 11.97], [0.0, 12.23, 14.12], [-4.58, 7.65, 14.14], [-4.58, 7.65, 16.23], [-6.1, 6.12, 16.33], [-6.08, 6.15, 18.36], [1.55, 1.57, 18.59], [1.53, 4.59, 7.75], [-0.0, 3.06, 7.65], [-0.0, 3.06, 9.84], [1.53, 4.59, 9.82], [1.53, 4.59, 11.98], [-0.0, 3.06, 11.97], [-0.0, 3.06, 14.1], [1.53, 4.6, 14.14], [1.53, 4.6, 16.23], [-0.0, 3.06, 16.23], [-0.0, 3.06, 18.19], [1.49, 4.61, 18.59], [1.53, 7.65, 7.75], [-0.0, 6.12, 7.65], [-0.0, 6.12, 9.84], [1.53, 7.65, 9.82], [1.53, 7.65, 11.98], [-0.0, 6.12, 11.97], [-0.0, 6.13, 14.12], [1.52, 7.65, 14.16], [1.52, 7.65, 16.27], [-0.02, 6.12, 16.32], [-0.04, 6.09, 18.36], [1.54, 7.63, 18.61], [1.53, 10.71, 7.75], [-0.0, 9.18, 7.65], [-0.0, 9.18, 9.84], [1.53, 10.71, 9.82], [-4.59, 4.59, 11.98], [-0.0, 9.18, 11.97], [-0.0, 9.18, 14.13], [1.53, 10.7, 14.16], [1.52, 10.7, 16.27], [-0.0, 9.18, 16.36], [-0.0, 9.18, 18.45], [-4.58, 4.6, 18.61], [4.59, 4.59, 7.75], [3.06, 3.06, 7.65], [3.06, 3.06, 9.84], [4.59, 4.59, 9.82], [4.59, 4.59, 11.98], [-3.06, 9.18, 11.97], [-3.05, 9.18, 14.12], [-1.53, 10.71, 14.15], [-1.52, 10.7, 16.27], [3.06, 3.07, 16.33], [3.03, 3.1, 18.36], [4.58, 4.6, 18.61], [4.59, 7.65, 7.75], [3.06, 6.12, 7.65], [3.06, 6.12, 9.84], [4.59, 7.65, 9.82], [-1.53, 1.53, 11.98], [3.06, 6.12, 11.97], [3.06, 6.12, 14.12], [4.59, 7.64, 14.14], [4.59, 7.64, 16.23], [3.06, 6.12, 16.31], [3.06, 6.12, 18.33], [-1.49, 1.51, 18.59], [-1.23, 5.49, 30.75], [-2.46, 7.93, 28.89], [-1.23, 5.5, 26.91], [-2.44, 7.88, 24.89], [-1.06, 5.33, 22.99], [-2.23, 7.72, 21.06], [2.44, 4.26, 30.75], [1.21, 6.71, 28.89], [2.44, 4.28, 26.91], [1.28, 6.74, 24.89], [2.27, 4.11, 22.99], [1.44, 6.95, 21.06], [3.66, 7.94, 30.75], [-3.68, 4.26, 28.89], [3.66, 7.95, 26.91], [-3.69, 4.34, 24.88], [3.84, 8.11, 22.99], [-3.9, 4.5, 21.06], [-4.9, 6.71, 30.75], [-0.01, 3.04, 28.89], [-4.9, 6.72, 26.91], [-0.01, 3.05, 25.08], [-5.07, 6.89, 22.99], [-0.01, 3.05, 20.82], [-0.01, 9.16, 30.75], [4.88, 5.49, 28.89], [-0.01, 9.17, 26.91], [4.83, 5.48, 24.89], [-0.01, 9.17, 23.03], [4.67, 5.27, 21.06]], "largest_force_eV_per_A": 0.012}, "run_times": ["structure search with the learned potential PET-MAD and D3 (126 atoms): 184 s on 16 vCPUs (AMD EPYC).", "r²SCAN+rVV10 relaxation of a slab in our DFT code, 2 runs (96 to 126 atoms): 98 to 304 s each on 16 vCPUs (Intel Xeon).", "r²SCAN+rVV10 single point of a slab in our DFT code, 2 runs (96 to 126 atoms): 135 to 263 s each on 16 vCPUs (Intel Xeon).", "r²SCAN+rVV10 relaxation of a slab in our DFT code, 3 runs (30 to 126 atoms): 155 to 883 s each on 16 vCPUs (Intel Xeon).", "r²SCAN+rVV10 single point of a slab in our DFT code, 3 runs (30 to 126 atoms): 121 to 2,334 s each on 16 vCPUs (Intel Xeon)."]}